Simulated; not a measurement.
{"formula": "ZnNiP2O7", "space_group": "P-1", "property": "altermagnetism and spin splitting", "method": {"name": "r²SCAN+U (U = 2.4 eV on Ni)", "program": "dft", "known_error": "Its classing of a given order agreed with a second analysis for all 137 antiferromagnets in our tests, so it is as sure as the calculated order and structure."}, "notes": ["The remaining notes are on the crystal's structure and ground state.", "In our tests on oxides of divalent Mn or Ni, the gap in r²SCAN with a U was mostly too narrow, by up to 1.8 eV.", "r²SCAN+U can choose the wrong magnetic order, or give one to a crystal that really has none."], "caution": "The crystal's structure or ground state is in some doubt; see the notes after the results.", "structure": {"cell": {"a": 6.115, "b": 6.356, "c": 6.639, "alpha": 67.75, "beta": 79.3, "gamma": 80.77}, "sites": [["Zn", "2i", 0.0584, 0.2224, 0.2799], ["Ni", "2i", 0.3496, 0.4036, 0.7256], ["P", "2i", 0.1459, 0.7097, 0.2684], ["P", "2i", 0.411, 0.859, 0.8268], ["O", "2i", 0.0125, 0.4203, 0.7844], ["O", "2i", 0.0267, 0.8692, 0.3862], ["O", "2i", 0.2553, 0.8814, 0.045], ["O", "2i", 0.2798, 0.7175, 0.7578], ["O", "2i", 0.3278, 0.5419, 0.3865], ["O", "2i", 0.3642, 0.2678, 0.0968], ["O", "2i", 0.4255, 0.102, 0.6785]], "relaxed_in": "r²SCAN+U (U = 2.4 eV on Ni)", "starting_structure": "a calculated one from the Materials Project"}, "values": {"is_altermagnet": false, "largest_spin_moment_within_a_sphere_μB": 1.73}, "ground_state": {"method": "r²SCAN+U", "program": "dft", "energy_above_hull_meV_per_atom": 13, "magnetic_order": "antiferromagnetic"}, "notes_on_the_results": {"notes": ["In the calculated order, spins are parallel out to 4.98 Å, and opposed in all of the Ni–Ni pairs at 5.32 Å and in all at 5.39 Å. The real crystal's pattern can be another.", "It isn't an altermagnet, since a translation takes one spin's atoms to the other's, which makes the two spins' bands the same at every k-point. None of the orders that were searched is one.", "The remaining notes are on the crystal's structure and ground state.", "The crystal lies 13 meV per atom above another structure of this formula, one from the Materials Project in space group P2_1/c."]}}